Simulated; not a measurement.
{"material": "amorphous SiO₂/largely crystalline HfO₂ with an oxide layer of Ga", "family": "dipole layers between amorphous silica and largely crystalline hafnia", "design": {"dopant": "Ga", "codopant": null, "share": 50}, "added_cations_1e14_per_cm2": {"Ga": 7.26}, "method": "Learned potentials made this structure. NEP89 quenched the two films, and PET-MAD relaxed them, and then, with every mass set to 25 u, melted the middle of the stack at 5000 K, held it at 3200 K for 4.5 ps, cooled it to 1400 K in 9 ps and then to 100 K, and relaxed it. r²SCAN at 500 eV (PAW, Γ point, dipole correction) then relaxed it for up to 12 steps, towards 0.12 eV/Å. Atoms tagged 0 stayed where the potentials put them, and those tagged 2 moved as one body. The undoped stacks' and crystalline oxides' values were calculated beforehand in the DFT code, with the same PAW files. A threshold shift is the vacuum step of a blank, which is the same stack with a layer of HfO₂, less this stack's.", "check_against_measurements": "This method missed its check: for six elements, differences between mean shifts were 0.32 V off, where 0.25 was allowed and predicting no change gives 0.44. That supports a large change's direction, and not its size. The other quantities are unchecked. No measured shift was compared for Ga.", "limits": "There is no silicon channel, gate metal or fixed charge, and the layer was put at the interface by hand. The potentials have no explicit long-range electrostatics. PET-MAD's energies favour large dipoles more than r²SCAN's do, so it probably exaggerates differences between layers. The slab's free faces can set its gap. The melt's height is fixed by an assumed volume for each oxide, which the added thickness mostly repeats.", "note": "This is one small glass. Its step scatters from glass to glass by 0.6 to 1.2 V, depending on the layer, so only the mean of many is a prediction. A state's shares are as the DFT code divides it among the atoms, and another division would give other shares.", "zero_of_the_shifts": "The blank only adds HfO₂ to HfO₂, which should shift nothing, yet its vacuum step lies 0.26 ± 0.05 V from that of the stack with no layer, for an unknown cause. So the zero of these shifts is unsure by about that much, and those from the blank were mostly more negative than the measured ones.", "threshold_shift_of_all_cells_V": {"mean": 0.137, "standard_error": 0.067, "cells": 128, "mean_from_the_stack_with_no_layer": 0.402}, "r2SCAN": {"vacuum_step_hafnia_less_silica_eV": -2.181, "slab_gap_eV": 3.755, "highest_filled_state_shares": {"O": 0.96, "Si": 0.02, "Hf": 0.01, "Ga": 0.02}, "lowest_empty_state_shares": {"O": 0.42, "Si": 0.0, "Hf": 0.58, "Ga": 0.0}, "threshold_shift_V": 0.555, "largest_force_left_eV_per_angstrom": 0.102, "dopants": {"Ga": {"effective_coordination_number": 4.13, "oxygen_bond_angstrom": 1.864, "share_of_its_oxygens_on_Si": 0.5, "share_of_its_oxygens_on_Hf": 0.54}}, "Si_O_Si_bridges": 40, "oxygens_on_one_Si": 16, "O_O_bonds": 0}, "structure_from_the_learned_potentials": {"cell_angstrom": [10.5, 10.5, 29.0], "elements": "O Si O O O O O O O O O O O Si Si Si O O Si Si O O O O Si Si O Si Si O Si O Si O O O O Si O Si Si O O O Si O O O O O Si O O O O O O O Si O Si O Si O O Si Si Si Si O O O O Hf O O O Hf O O O Hf O O Hf O O Hf Hf O O Hf O O O O Hf O O O O Hf Hf O Hf O Hf Hf O Hf O O O Hf O O Hf O O Hf O O O Hf Hf O Hf O O O O Hf Hf O O Hf O O O O O Hf O O O O O O O O Ga Ga Ga Ga Ga O O Ga Ga O O O O Ga", "tags": "10011000111011110011001000001110011011000111110101101001111000011100110012112122211122112221111112212122222121121222112122112111221221122111222111111111111111111111", "positions_angstrom": [[7.075, 7.512, 12.425], [8.002, 7.991, 6.298], [7.133, 3.147, 7.668], [8.012, 6.478, 9.736], [3.918, 3.244, 11.839], [8.863, 3.274, 5.761], [6.727, 7.056, 5.911], [1.797, 2.548, 8.747], [9.513, 8.066, 13.304], [1.718, 6.918, 17.295], [2.616, 5.909, 11.196], [3.029, 1.208, 6.834], [7.309, 7.644, 16.894], [4.882, 9.037, 9.698], [9.68, 1.633, 14.916], [0.604, 8.152, 17.186], [7.755, 9.486, 5.636], [6.931, 1.698, 5.412], [3.269, 2.391, 13.017], [10.25, 7.377, 14.574], [6.109, 5.636, 8.044], [7.339, 0.576, 7.772], [0.028, 2.005, 10.763], [2.779, 5.827, 8.649], [5.842, 5.8, 6.457], [6.678, 1.872, 8.539], [9.803, 2.257, 8.216], [6.895, 0.259, 6.213], [0.465, 9.363, 10.252], [0.186, 2.58, 19.858], [0.466, 1.204, 12.112], [10.271, 7.116, 8.429], [10.006, 3.238, 6.898], [1.113, 6.53, 14.333], [4.061, 1.078, 13.462], [5.298, 10.439, 6.216], [5.724, 5.604, 10.696], [6.786, 0.512, 11.342], [10.113, 4.796, 7.344], [2.876, 5.554, 7.05], [8.895, 7.682, 9.087], [7.114, 1.595, 10.098], [7.865, 9.914, 11.933], [1.4, 8.056, 10.063], [7.972, 8.689, 13.055], [8.961, 0.407, 15.593], [8.03, 8.326, 7.882], [0.695, 0.076, 9.146], [1.516, 6.285, 6.464], [3.988, 5.863, 15.86], [8.642, 6.679, 16.96], [4.183, 9.732, 8.381], [5.508, 10.138, 10.731], [0.881, 2.665, 6.249], [4.234, 6.1, 6.326], [9.441, 8.805, 10.105], [0.182, 8.537, 15.675], [9.202, 6.442, 15.45], [2.599, 6.946, 9.97], [3.01, 3.944, 6.856], [10.464, 6.344, 7.005], [6.355, 4.455, 5.641], [4.367, 0.51, 7.419], [0.522, 1.86, 15.889], [7.456, 9.133, 14.511], [6.404, 6.411, 9.435], [2.219, 2.569, 7.168], [7.271, 3.165, 6.056], [0.457, 1.703, 9.228], [6.01, 7.966, 9.275], [9.401, 7.14, 5.999], [5.075, 1.674, 8.322], [4.726, 8.118, 17.35], [9.124, 10.136, 23.16], [4.027, 10.123, 18.946], [0.917, 7.921, 19.91], [5.624, 8.673, 21.767], [9.282, 4.187, 19.419], [2.124, 0.896, 21.58], [2.125, 3.421, 21.769], [7.375, 0.93, 23.536], [7.421, 9.9, 16.364], [6.369, 5.066, 15.959], [3.546, 1.277, 16.268], [7.373, 7.554, 22.057], [3.873, 6.18, 23.528], [7.402, 8.224, 20.05], [2.084, 6.4, 19.316], [2.125, 10.138, 23.162], [3.875, 8.988, 23.588], [9.122, 0.89, 21.577], [5.53, 4.619, 19.746], [5.754, 6.28, 18.7], [9.738, 7.543, 17.84], [5.043, 5.403, 13.21], [1.493, 9.434, 17.719], [5.685, 1.317, 18.848], [3.875, 0.93, 23.532], [2.125, 8.671, 21.77], [5.425, 10.152, 15.81], [5.625, 6.147, 21.575], [2.203, 3.209, 19.268], [3.874, 2.305, 22.061], [9.124, 3.416, 21.772], [5.624, 4.89, 23.157], [7.371, 3.74, 23.587], [3.873, 7.557, 22.059], [8.382, 10.052, 19.823], [7.373, 8.988, 23.584], [1.935, 9.863, 19.743], [3.454, 4.894, 19.565], [0.376, 3.737, 23.587], [7.376, 1.41, 19.921], [5.625, 10.139, 23.16], [9.126, 8.667, 21.769], [0.372, 6.178, 23.537], [7.348, 3.378, 16.713], [6.755, 1.439, 17.012], [9.128, 6.14, 21.576], [3.624, 9.72, 16.741], [2.119, 6.145, 21.578], [3.875, 3.74, 23.587], [0.001, 10.405, 19.772], [10.411, 1.229, 18.103], [0.374, 7.551, 22.062], [7.786, 4.407, 12.697], [5.476, 8.329, 19.221], [3.663, 7.705, 19.985], [0.375, 8.987, 23.588], [7.374, 6.181, 23.528], [3.155, 3.383, 14.436], [2.124, 4.889, 23.16], [7.373, 2.303, 22.062], [2.126, 3.634, 17.391], [5.908, 2.89, 14.898], [0.375, 2.302, 22.061], [5.624, 3.422, 21.766], [5.872, 3.366, 18.215], [6.612, 1.465, 12.644], [8.564, 2.865, 14.991], [5.627, 0.896, 21.58], [9.124, 4.888, 23.161], [0.372, 0.928, 23.532], [4.074, 2.396, 19.916], [2.935, 8.628, 15.354], [9.058, 2.795, 17.921], [8.464, 5.225, 17.703], [7.466, 4.325, 20.168], [3.808, 7.994, 10.279], [0.696, 4.978, 19.441], [6.726, 5.79, 12.418], [7.299, 2.903, 13.466], [2.518, 6.872, 15.437], [4.823, 4.541, 14.826], [4.998, 1.229, 14.98], [8.961, 10.279, 17.943], [6.538, 9.94, 18.52], [2.286, 2.59, 15.94], [5.608, 6.548, 16.801], [1.888, 1.223, 18.649], [1.772, 1.92, 12.692], [9.91, 1.414, 13.328], [0.652, 10.139, 11.686], [4.098, 5.019, 11.628]]}, "structure_after_r2SCAN": {"cell_angstrom": [10.5, 10.5, 29.0], "elements": "O Si O O O O O O O O O O O Si Si Si O O Si Si O O O O Si Si O Si Si O Si O Si O O O O Si O Si Si O O O Si O O O O O Si O O O O O O O Si O Si O Si O O Si Si Si Si O O O O Hf O O O Hf O O O Hf O O Hf O O Hf Hf O O Hf O O O O Hf O O O O Hf Hf O Hf O Hf Hf O Hf O O O Hf O O Hf O O Hf O O O Hf Hf O Hf O O O O Hf Hf O O Hf O O O O O Hf O O O O O O O O Ga Ga Ga Ga Ga O O Ga Ga O O O O Ga", "tags": "10011000111011110011001000001110011011000111110101101001111000011100110012112122211122112221111112212122222121121222112122112111221221122111222111111111111111111111", "positions_angstrom": [[6.674, 7.674, 12.472], [8.002, 7.991, 6.298], [7.133, 3.147, 7.668], [7.976, 6.519, 9.769], [3.76, 3.212, 11.733], [8.863, 3.274, 5.761], [6.727, 7.056, 5.911], [1.797, 2.548, 8.747], [9.237, 7.968, 12.958], [1.357, 7.092, 17.014], [2.474, 5.91, 11.156], [3.029, 1.208, 6.834], [6.901, 7.703, 16.552], [4.832, 9.034, 9.698], [9.489, 1.761, 14.74], [0.15, 8.226, 16.86], [7.755, 9.486, 5.636], [6.931, 1.698, 5.412], [3.106, 2.414, 12.953], [9.902, 7.306, 14.273], [6.109, 5.636, 8.044], [7.339, 0.576, 7.772], [-0.027, 2.005, 10.723], [2.779, 5.827, 8.649], [5.842, 5.8, 6.457], [6.678, 1.872, 8.539], [9.803, 2.257, 8.216], [6.895, 0.259, 6.213], [0.452, 9.383, 10.211], [-0.279, 2.705, 19.653], [0.348, 1.185, 12.068], [10.271, 7.116, 8.429], [10.006, 3.238, 6.898], [0.768, 6.464, 14.105], [3.89, 1.132, 13.48], [5.298, 10.439, 6.216], [5.613, 5.633, 10.608], [6.656, 0.558, 11.274], [10.113, 4.796, 7.344], [2.876, 5.554, 7.05], [8.895, 7.682, 9.087], [7.07, 1.652, 10.096], [7.759, 9.945, 11.722], [1.402, 8.103, 9.995], [7.789, 8.764, 12.856], [8.911, 0.636, 15.736], [8.03, 8.326, 7.882], [0.702, 0.088, 9.113], [1.516, 6.285, 6.464], [3.632, 5.995, 15.581], [8.216, 6.692, 16.614], [4.183, 9.732, 8.381], [5.372, 10.193, 10.708], [0.881, 2.665, 6.249], [4.234, 6.1, 6.326], [9.435, 8.821, 10.08], [-0.24, 8.525, 15.323], [8.774, 6.429, 15.106], [2.554, 6.954, 9.942], [3.01, 3.944, 6.856], [10.464, 6.344, 7.005], [6.355, 4.455, 5.641], [4.367, 0.51, 7.419], [0.349, 2.051, 15.629], [7.502, 9.42, 14.304], [6.376, 6.446, 9.408], [2.219, 2.569, 7.168], [7.271, 3.165, 6.056], [0.456, 1.706, 9.209], [5.996, 8.006, 9.271], [9.401, 7.14, 5.999], [5.075, 1.674, 8.322], [4.248, 8.189, 17.07], [8.582, 10.241, 22.845], [3.477, 10.19, 18.616], [0.421, 8.022, 19.567], [5.082, 8.777, 21.452], [8.823, 4.191, 19.14], [1.582, 1.0, 21.265], [1.583, 3.525, 21.454], [6.833, 1.034, 23.221], [7.088, 9.949, 16.135], [6.021, 5.196, 15.735], [3.456, 1.45, 16.27], [6.831, 7.659, 21.742], [3.33, 6.285, 23.213], [6.861, 8.341, 19.754], [1.595, 6.47, 19.014], [1.583, 10.242, 22.847], [3.333, 9.093, 23.273], [8.58, 0.994, 21.262], [5.039, 4.681, 19.403], [5.269, 6.376, 18.417], [9.32, 7.531, 17.482], [4.819, 5.477, 13.038], [0.86, 9.613, 17.374], [5.097, 1.413, 18.455], [3.332, 1.035, 23.217], [1.582, 8.775, 21.454], [5.104, 10.05, 15.494], [5.083, 6.251, 21.26], [1.678, 3.289, 18.987], [3.332, 2.41, 21.746], [8.582, 3.52, 21.457], [5.082, 4.994, 22.842], [6.829, 3.844, 23.272], [3.331, 7.661, 21.744], [7.826, 10.18, 19.579], [6.831, 9.093, 23.269], [1.379, 9.978, 19.409], [2.963, 4.987, 19.364], [-0.166, 3.842, 23.272], [6.792, 1.529, 19.58], [5.083, 10.243, 22.845], [8.584, 8.772, 21.454], [-0.17, 6.283, 23.222], [6.982, 3.489, 16.421], [6.317, 1.472, 16.542], [8.586, 6.244, 21.261], [3.283, 9.799, 16.382], [1.576, 6.249, 21.263], [3.333, 3.844, 23.272], [-0.533, 10.542, 19.475], [9.9, 1.123, 17.609], [-0.168, 7.655, 21.747], [7.596, 4.539, 12.525], [4.941, 8.436, 18.947], [3.144, 7.802, 19.69], [-0.167, 9.091, 23.273], [6.832, 6.286, 23.213], [2.96, 3.467, 14.307], [1.582, 4.993, 22.845], [6.831, 2.407, 21.747], [1.845, 3.85, 17.156], [5.696, 3.058, 14.636], [-0.167, 2.407, 21.746], [5.082, 3.527, 21.451], [5.42, 3.421, 17.848], [6.479, 1.468, 12.599], [8.321, 2.926, 14.757], [5.085, 1.001, 21.265], [8.582, 4.992, 22.846], [-0.17, 1.032, 23.217], [3.569, 2.473, 19.585], [2.496, 8.75, 15.021], [8.612, 2.773, 17.65], [8.054, 5.239, 17.372], [6.964, 4.413, 19.827], [3.79, 7.959, 10.278], [0.176, 5.085, 19.078], [6.51, 5.922, 12.344], [7.085, 3.022, 13.241], [2.158, 6.977, 15.154], [4.519, 4.647, 14.624], [4.928, 1.337, 14.949], [8.438, 10.129, 17.732], [5.985, 10.056, 18.214], [2.105, 2.696, 15.821], [5.199, 6.664, 16.53], [1.347, 1.347, 18.283], [1.589, 1.942, 12.724], [9.687, 1.329, 13.202], [0.616, 10.136, 11.659], [3.966, 4.983, 11.461]]}, "run_times": ["melt and quench of 2 cells with the learned potential PET-MAD, 64 runs (164 atoms): 2,658 to 6,344 s each on 4 vCPUs (AMD EPYC, Intel Xeon).", "r²SCAN relaxation, 128 runs (164 atoms): 89 to 1,094 s each on 16 vCPUs (AMD EPYC, Intel Xeon).", "HSE06 single point, 4 runs (164 atoms): 358 to 728 s each on 16 vCPUs (AMD EPYC, Intel Xeon)."]}